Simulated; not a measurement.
{"formula": "Y3BiSe2", "space_group": "P-3m1", "property": "relaxed structure and formation energy", "method": {"name": "r²SCAN+rVV10", "program": "dft", "known_error": "On compounds with a large volume per atom in our tests, it missed measured formation enthalpies by 0.06 eV per atom and volumes by 1.7% on average. Its competing phases and elements may have used any of our builds. Put on one zero, their energies agreed within 0.13 meV per atom in nine of ten, but about one magnetic run in fifty ended in another state."}, "notes": ["A learned potential took the relaxation's first steps, and DFT finished it. No distortion of lower symmetry was looked for, except any that an order of spins or orbitals brings, so the crystal may be unstable against one.", "The values with spin–orbit coupling rest on a further run, with no atom moved. All the others leave it out.", "The hull is built from a list of measured and predicted phases of these elements, in the same method. Most of those were relaxed by a learned potential and then loosely by DFT, which in a few left the potential's cell as it was.", "In our tests the cohesive energies of 22 transition metals missed by 0.4 eV per atom on average, and a compound carries its elements' errors in proportion.", "Without spin–orbit coupling, which lowers free atoms of Tl, Pb, Bi and Po, the cohesive energy is too high.", "The states at the Fermi level are averaged over about 0.1 eV.", "A label such as Y1 counts that element's sites, in the structure's order.", "The formation energy is relative to hcp Y (ferromagnetic in r²SCAN+rVV10, unlike the real metal; the moments lower that metal by about 40 meV per Y atom), rhombohedral Bi and trigonal Se.", "Our list of phases has no other structure of this formula, so none was compared."], "structure": {"cell": {"a": 4.205, "c": 10.174}, "sites": [["Y", "1a", 0, 0, 0], ["Y", "2d", "1/3", "2/3", 0.3136], ["Bi", "1b", 0, 0, 0.5], ["Se", "2d", "1/3", "2/3", 0.8429]], "relaxed_in": "r²SCAN+rVV10", "before_relaxation": {"source": "a calculated one from the Open Quantum Materials Database", "space_group": "P-3m1", "cell": {"a": 4.216, "c": 10.281}, "sites": [["Y", "1a", 0, 0, 0], ["Y", "2d", "1/3", "2/3", 0.3109], ["Bi", "1b", 0, 0, 0.5], ["Se", "2d", "1/3", "2/3", 0.8432]]}}, "values": {"formation_energy_eV_per_atom": -1.719, "energy_above_hull_meV_per_atom": 22, "cohesive_energy_eV_per_atom": 5.22, "band_gap_eV": 0.0, "states_at_fermi_level_per_eV_per_atom": 0.39, "unenhanced_sommerfeld_coefficient_mJ_per_K2_per_mol_of_atoms": 0.91, "density_g_per_cm3": 6.75, "volume_Å3_per_atom": 25.97, "magnetic_order": "none", "formation_energy_with_spin_orbit_eV_per_atom": -1.711, "band_gap_with_spin_orbit_eV": 0.0, "states_at_fermi_level_with_spin_orbit_per_eV_per_atom": 0.38, "dimensions_of_bonding": 3, "is_polar": false, "nearest_neighbours_Å": {"Y–Se": 2.9, "Y–Bi": 3.08}, "neighbours": {"Y1": "6 Se at 2.91 Å [YSe₆ octahedron]", "Y2": "3 Se at 2.90 Å and 3 Bi at 3.08 Å", "Bi": "6 Y at 3.08 Å [octahedron, angles 86 to 94°]", "Se": "6 Y (3 at 2.90 and 3 at 2.91 Å) [SeY₆ octahedron]"}, "lowest_mixture_of_other_formulas": [{"formula": "YSe", "space_group": "Fm-3m", "share_of_atoms": 0.667, "formation_energy_eV_per_atom": -2.041, "structure_is_from": "the Materials Project"}, {"formula": "YBi", "space_group": "Fm-3m", "share_of_atoms": 0.333, "formation_energy_eV_per_atom": -1.141, "structure_is_from": "the Materials Project"}], "energy_above_that_mixture_meV_per_atom": 22}, "notes_on_the_results": {"notes": ["Through its 6 Se, Y1 shares edges with 12 Y, and corners with 6 Y (Y–Se–Y 180°). Through its 3 Se, Y2 shares edges with 3 Y, and corners with 9 Y (Y–Se–Y 93 to 180°). That count leaves out Bi.", "The relaxed crystal is itself among the listed phases, one from OQMD.", "No lower state came from starting with parallel or opposed spins."]}, "run_times": {"relaxation_and_ground_state": ["The learned potential PET-MAD, first guess at the structure, which DFT may not use (6 atoms): 11 s on 4 vCPUs (AMD EPYC).", "r²SCAN+rVV10 single point, 7 runs (6 atoms): from 6 s (243 k-points, spin-polarised, light settings) to 12 s (576 k-points) on 4 vCPUs, summing to 63 s.", "r²SCAN+rVV10 single point, 3 runs (12 atoms, 144 k-points, spin-polarised, light settings): 7 to 20 s each on 16 vCPUs (AMD EPYC), summing to 43 s.", "r²SCAN+rVV10 relaxation (6 atoms, 243 k-points, 4 steps): 7 s on 16 vCPUs (AMD EPYC).", "r²SCAN+rVV10 single point with band energies (6 atoms, 400 k-points, bands at 192 k-points): 9 s on 16 vCPUs (AMD EPYC).", "r²SCAN+rVV10 single point with density of states (6 atoms, 144 k-points, 1,152-point k-mesh for the density of states): 13 s on 4 vCPUs (AMD EPYC).", "r²SCAN+rVV10+SOC single point with density of states (6 atoms, 144 k-points, 1,152-point k-mesh for the density of states): 14 s on 16 vCPUs (AMD EPYC).", "Together these used 25 vCPU-minutes."]}}